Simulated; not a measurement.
{"formula": "Y2Ni12As7", "space_group": "P-6", "property": "surface energy and work function", "of": {"face": "(0 0 0 1)", "terminations": ["YNi6As4, with YNi6As3 at 1.90 Å beneath it as cut", "YNi6As3, with YNi6As4 at 1.91 Å beneath it as cut"]}, "method": {"name": "r²SCAN on a slab", "program": "dft", "known_error": "In our r²SCAN tests, work functions were 0.2 eV too low on average and up to 0.7 (37 faces of 16 crystals), and five elements' mean surface energies within 21% of measurement; compounds' are untested."}, "notes": ["The slab has no spin, so any moment that Ni would take up at the face is left out.", "The surface stress is rough: in our test on one face of a metal, it went from 0.8 to 1.9 N/m with the mesh and the thickness.", "The cut breaks 20.1 Ni–As (2.37 to 2.63 Å), 20.1 Ni–Ni (2.65 to 2.99 Å), 8.0 Y–As (2.96 to 2.97 Å) and 8.0 Y–Ni (3.05 to 3.11 Å) bonds per nm², for the two new faces together.", "The slab's two sides differ, so its energy and stress are their means, and any pair of numbers is in the order of the terminations.", "The slab is bare and stoichiometric. A learned potential (PET-OMat) chose its cut and starting positions, from which r²SCAN relaxed it, with its middle held. A reconstruction may have been missed, and no other thickness was tried."], "structure": {"cell": {"a": 9.289, "c": 3.81}, "sites": [["Y", "1a", 0, 0, 0], ["Y", "1d", "1/3", "2/3", 0.5], ["Ni", "3j", 0.1028, 0.3915, 0], ["Ni", "3j", 0.3878, 0.2053, 0], ["Ni", "3k", 0.0432, 0.7593, 0.5], ["Ni", "3k", 0.5528, 0.124, 0.5], ["As", "1e", "2/3", "1/3", 0], ["As", "3j", 0.0713, 0.6233, 0], ["As", "3k", 0.2612, 0.0356, 0.5]], "relaxed_in": "r²SCAN", "starting_structure": "a calculated one from the Materials Project", "slab": {"atoms": 63, "thickness_A": 11.4, "surface_cell": {"a": 9.29, "b": 9.29, "gamma": 120.0}}}, "values": {"mean_surface_energy_J_per_m2": 1.36, "work_function_eV": [4.47, 4.36], "mean_tensile_surface_stress_averaged_over_directions_N_per_m": 1.6, "outer_atoms_move_out_from_slab_middle_A": [{"Y": -0.03, "Ni": -0.24, "As": {"least": -0.01, "greatest": 0.2}}, {"Y": -0.04, "Ni": {"least": -0.44, "greatest": -0.16}, "As": 0.18}]}, "ground_state": {"method": "r²SCAN", "program": "dft", "energy_above_hull_meV_per_atom": 0, "magnetic_order": "none"}, "run_times": {"this_property": ["The learned potential PET-OMat, first guess at the structure, which DFT may not use (21 atoms): 8 s on 4 vCPUs (AMD EPYC).", "The learned potential PET-OMat, screening and relaxations of candidate slabs, 3 runs (at most 112 atoms): from 31 s (1 face) to 3.7 min (10 faces) on 16 vCPUs (AMD EPYC), summing to 5.0 min.", "r²SCAN relaxation in a fixed cell, 4 runs (cell with vacuum, 5 steps): from 57 s (63 atoms, 16 k-points) to 3.0 min (63 atoms, 30 k-points) on 16 vCPUs (AMD EPYC), summing to 8.2 min.", "r²SCAN single point, 7 runs: from 40 s (21 atoms, 648 k-points) to 3.6 min (63 atoms, 60 k-points, cell with vacuum) on 16 vCPUs (AMD EPYC), summing to 14 min.", "Together these used 7.3 vCPU-hours.", "These runs were for 4 cuts of its faces together."]}}